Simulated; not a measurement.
{"formula": "YPdPtAg", "space_group": "Pmmm", "property": "Bader charges", "method": {"name": "r²SCAN, with Bader's analysis of the density", "program": "our DFT code", "known_error": "In our tests on over 100 crystals, our DFT code's and VASP's mean charges of an element differed by 0.01 e in the median, and by about 0.3 e at most, in perchlorates, where our DFT code's match a calculation with all the electrons."}, "notes": ["A Bader charge is not an oxidation state: in a salt it's usually smaller, and in an alloy it also counts how the atoms share the space.", "Our own script averages the atoms' charges, and gives any maximum of the density on a bond between two like atoms of a non-metal or metalloid to those atoms.", "Electrons between the atoms, as in an electride, count as an atom's unless the density has a maximum there.", "The values leave out spin–orbit coupling."], "structure": {"cell": {"a": 3.947, "b": 4.2, "c": 4.321}, "sites": [["Y", "1a", 0, 0, 0], ["Pd", "1d", 0.5, 0, 0.5], ["Pt", "1f", 0.5, 0.5, 0], ["Ag", "1g", 0, 0.5, 0.5]], "relaxed_in": "r²SCAN", "starting_structure": "a calculated one from the Alexandria database"}, "values": {"mean_charges_e": {"Y": 1.77, "Pd": -0.54, "Pt": -1.05, "Ag": -0.18}, "mean_basin_volumes_Å3": {"Y": 13.2, "Pd": 18.8, "Pt": 22.2, "Ag": 17.4}}, "ground_state": {"method": "r²SCAN", "program": "our DFT code", "energy_above_hull_meV_per_atom": 49, "magnetic_order": "none"}, "run_times": {"this_property": ["Our DFT code, r²SCAN single point with Bader charges (4 atoms, 2,904 k-points): 37 s on 4 vCPUs (Intel Xeon)."]}}